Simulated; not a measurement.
{"formula": "Ag6Ga2Sn", "space_group": "C2/c", "property": "relaxed structure and formation energy", "method": {"name": "r²SCAN", "program": "dft", "known_error": "On alloys and other crystals with few anions or none in our tests, it missed measured formation enthalpies by 0.05 eV per atom and volumes by 1.5% on average. Its competing phases and elements may have used any of our builds. Put on one zero, their energies agreed within 0.13 meV per atom in nine of ten, but about one magnetic run in fifty ended in another state."}, "notes": ["The values with spin–orbit coupling rest on a further run, with no atom moved. All the others leave it out.", "The hull is built from a list of measured and predicted phases of these elements, in the same method. Most of those were relaxed by a learned potential and then loosely by DFT, which in a few left the potential's cell as it was.", "In our tests the cohesive energies of 22 transition metals missed by 0.4 eV per atom on average, and a compound carries its elements' errors in proportion.", "The states at the Fermi level are averaged over about 0.1 eV.", "A label such as Ag1 counts that element's sites, in the structure's order.", "The formation energy is relative to fcc Ag, α-Ga and grey Sn.", "Our list of phases has no other structure of this formula, so none was compared.", "r²SCAN puts grey tin, the reference for Sn, about 0.1 eV per atom too far below white tin, the metal (against the real difference in Mehl et al., arXiv:2010.07168). So a metal's formation energy can be about 0.1 eV too high for each Sn atom, as our fit to measured intermetallics also finds, with a wide scatter. That changes its energy above the hull only where elemental Sn is a competing phase."], "values": {"formation_energy_eV_per_atom": 0.052, "energy_above_hull_meV_per_atom": 64, "cohesive_energy_eV_per_atom": 2.85, "band_gap_eV": 0.0, "states_at_fermi_level_per_eV_per_atom": 0.26, "unenhanced_sommerfeld_coefficient_mJ_per_K2_per_mol_of_atoms": 0.61, "density_g_per_cm3": 9.1, "volume_Å3_per_atom": 18.35, "magnetic_order": "none", "formation_energy_with_spin_orbit_eV_per_atom": 0.052, "band_gap_with_spin_orbit_eV": 0.0, "states_at_fermi_level_with_spin_orbit_per_eV_per_atom": 0.26, "dimensions_of_bonding": 3, "is_polar": false, "nearest_neighbours_Å": {"Ag–Ga": 2.7, "Ag–Sn": 2.87}, "neighbours": {"Ag1": "3 Ga (2 at 2.70 and 1 at 2.91 Å), 7 Ag at 2.79 to 3.15 Å and 1 Sn at 2.94 Å", "Ag2": "2 Ga at 2.71 and 3.03 Å, 7 Ag at 2.79 to 3.03 Å and 2 Sn at 2.87 and 3.26 Å", "Ag3": "4 Ga at 2.72 to 3.04 Å and 8 Ag at 2.79 to 3.17 Å", "Ga": "9 Ag at 2.70 to 3.04 Å and 1 Sn at 3.17 Å", "Sn": "6 Ag (2 at 2.87, 2 at 2.94 and 2 at 3.26 Å), 2 Sn at 2.95 Å and 2 Ga at 3.17 Å"}, "shortest_distances_of_other_pairs_Å": {"Ga–Ga": 3.95}, "lowest_mixture_of_other_formulas": [{"formula": "Ag3Ga", "space_group": "R3", "share_of_atoms": 0.889, "formation_energy_eV_per_atom": -0.014, "structure_is_by_analogy": true}, {"formula": "Sn", "share_of_atoms": 0.111}], "energy_above_that_mixture_meV_per_atom": 64}, "structure": {"cell": {"a": 17.387, "b": 8.771, "c": 4.45, "beta": 103.22}, "sites": [["Ag", "8f", 0.0612, 0.1064, 0.0707], ["Ag", "8f", 0.1482, 0.3922, 0.1956], ["Ag", "8f", 0.2331, 0.1127, 0.208], ["Ga", "8f", 0.1421, 0.1862, 0.6431], ["Sn", "4e", 0, 0.6103, 0.25]], "relaxed_in": "r²SCAN", "before_relaxation": {"source": "a calculated one from the Alexandria database", "space_group": "C2/c", "cell": {"a": 17.248, "b": 8.942, "c": 4.519, "beta": 102.45}, "sites": [["Ag", "8f", 0.0601, 0.1086, 0.0623], ["Ag", "8f", 0.1438, 0.3932, 0.2234], ["Ag", "8f", 0.2358, 0.1145, 0.1919], ["Ga", "8f", 0.1444, 0.1727, 0.6342], ["Sn", "4e", 0, 0.6132, 0.25]]}}, "notes_on_the_results": {"notes": ["DFT reaches this structure both by itself and after a learned potential has taken the relaxation's first steps. No distortion of lower symmetry was looked for, except any that an order of spins or orbitals brings, so the crystal may be unstable against one.", "No lower state came from starting with parallel spins."]}, "run_times": {"relaxation_and_ground_state": ["The learned potential PET-MAD, first guess at the structure, which DFT may not use (18 atoms): 15 s on 4 vCPUs (AMD EPYC).", "r²SCAN single point, 2 runs (18 atoms, spin-polarised): 56 s (32 k-points) and 57 s (40 k-points) on 4 vCPUs (Intel Xeon).", "r²SCAN single point, 4 runs (18 atoms): from 11 s (96 k-points, light settings) to 35 s (288 k-points) on 16 vCPUs (Intel Xeon), summing to 94 s.", "r²SCAN relaxation, 2 runs (18 atoms, 5 steps): 22 s (45 k-points) and 28 s (135 k-points) on 16 vCPUs (Intel Xeon).", "r²SCAN single point with band energies (18 atoms, 135 k-points, bands at 186 k-points): 64 s on 16 vCPUs (Intel Xeon).", "r²SCAN single point with density of states (18 atoms, 60 k-points, 480-point k-mesh for the density of states): 45 s on 16 vCPUs (Intel Xeon).", "r²SCAN+SOC single point with density of states (18 atoms, 60 k-points, 480-point k-mesh for the density of states): 2.7 min on 16 vCPUs (Intel Xeon).", "Together these used 2.0 vCPU-hours."]}}